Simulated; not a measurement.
{"formula": "Sr2BiRhO6", "space_group": "C2/m", "property": "orbital make-up of the electronic states", "method": {"name": "r²SCAN, with Löwdin's projections of the states", "program": "our DFT code", "known_error": "In our tests on 61 crystals, our DFT code and VASP agreed within 0.05 eV on a centre and 1 point on a share nine times in ten, but another choice of orbitals often changes a share by 10 to 60% of itself, and typically moves a centre by 0.1 eV, or by 0.3 for an early metal's d and 0.7 for a metal's p."}, "notes": ["Our DFT code projects the states on free atoms' orbitals, made orthogonal by Löwdin's method, and our own script averages over energy, so counts and shares are approximate.", "A shell's centre is the mean energy of the middle 80% of its filled states, over all its element's atoms, and its marks are the means around their 10% and 90% points. Its count includes its share of the bonds, so a formally empty shell has one too.", "What a shell has below the lowest energy that is counted, as in the 2s bands of N, O and F, is left out, so its count can be short.", "Energies are from the valence-band top, and states are counted down to −12 eV, or −17 for Bi 6s. A shell may have gaps between its marks, so its centre is a mean and needn't be a level. Weight in a distant band can pull a mark far out, and the centre too.", "The shares of the highest filled and the lowest empty state are means over any states that are degenerate with them. Those within 0.3 eV can differ, since a flatter band nearby can outweigh that state.", "The rest of the states lies in shells that aren't named, such as most elements' outer s, or in no orbital, as between the atoms. Most metals' empty p shells aren't projected on, so their neighbours' counts and shares take in part of that weight.", "The empty d shell of Sr is projected on for the shares, and not for the counts.", "The d shell of Sr is wide enough to take in part of the neighbours' states, so its weight in the filled states can be too high.", "These states are calculated without spin–orbit coupling, which would split Bi 6p."], "caution": "The crystal's structure or ground state is in some doubt; see the notes after the results.", "structure": {"cell": {"a": 9.889, "b": 5.708, "c": 5.858, "beta": 125.34}, "sites": [["Sr", "4i", 0.2459, 0, 0.7351], ["Bi", "2a", 0, 0, 0], ["Rh", "2d", 0, 0.5, 0.5], ["O", "4i", 0.2575, 0, 0.1673], ["O", "8j", 0.053, 0.2551, 0.3087]], "relaxed_in": "r²SCAN", "starting_structure": "a calculated one, made by putting other elements into a structure from the Materials Project or the Crystallography Open Database and relaxing it with the learned potential PET-OMat"}, "values": {"filled_shells": {"Bi 6s": {"electrons_per_atom": 1.1, "centre_eV": -9.93, "lower_mark_eV": -10.6, "upper_mark_eV": -3.2}, "Bi 6p": {"electrons_per_atom": 1.2, "centre_eV": -5.55, "lower_mark_eV": -6.5, "upper_mark_eV": -2.6}, "Rh 4d": {"electrons_per_atom": 7.2, "centre_eV": -2.62, "lower_mark_eV": -5.7, "upper_mark_eV": -0.3}, "O 2p": {"electrons_per_atom": 5.1, "centre_eV": -3.39, "lower_mark_eV": -5.9, "upper_mark_eV": -1.6}}, "shares_within_0.3_eV_of_the_valence_band_top_percent": {"Rh 4d": 57, "O 2p": 39, "Sr 4d": 2, "the rest": 1}, "shares_within_0.3_eV_of_the_conduction_band_bottom_percent": {"O 2p": 45, "Rh 4d": 36, "Bi 6s": 11, "Sr 4d": 1, "the rest": 6}, "shares_of_the_highest_filled_state_percent": {"Rh 4d": 54, "O 2p": 44, "Sr 4d": 1, "the rest": 1}, "shares_of_the_lowest_empty_state_percent": {"O 2p": 46, "Rh 4d": 35, "Bi 6s": 12, "Sr 4d": 1, "the rest": 5}}, "ground_state": {"method": "r²SCAN", "program": "our DFT code", "energy_above_hull_meV_per_atom": 38, "magnetic_order": "none"}, "notes_on_the_results": {"notes": ["The remaining notes are on the crystal's structure and ground state.", "In r²SCAN, a gap as narrow as this crystal's is often half the real one, or less."]}, "run_times": {"this_property": ["Our DFT code, r²SCAN single point with density of states, 2 runs (10 atoms, 7×7×7 k-mesh, 14×14×14 k-mesh for the density of states): 30 to 48 s each on 16 vCPUs (AMD EPYC).", "Of these, the runs added for the analysis of the shells (methods run: r²SCAN) used 13 vCPU-minutes.", "Of these, the runs added for the analysis of the band edges (methods run: r²SCAN) used 8.0 vCPU-minutes.", "A calculation may also rest on runs that weren't added for it."]}}